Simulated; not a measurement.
{"what": "the Ti 2p XPS line, atom by atom", "series": ["the Ti 2p line in this stack, by the atom's bonds and depth, with typical atoms of the commonest and the most unlike bondings", "the Ti 2p line of Ti in each bonding at an interface, from that of the TiN electrode there, by the stack"], "stack": "amorphous Al₂O₃ between TiN(001) electrodes", "model": "The clean cell has 300 atoms and an area of 116 Å², with sides of 10.8 and 10.8 Å. It repeats the electrode and the oxide with no vacuum, so it's a shorted capacitor with two interfaces, whose outer planes of metal are 17.5 Å apart. The electrode is 5 atomic planes of rock-salt TiN(001). It has r²SCAN's lattice. The oxide has its exact formula, with no further oxygen for the electrode. So thin a glass lies partly in layers along the electrodes. In r²SCAN this glass's bands lie about 0.6 eV lower in its middle than near its faces, which a charged defect feels. The learned potential PET-MAD melted the oxide and cooled it over 19 ps to its bulk's density, with springs that kept the electrode whole and the layers from mixing. r²SCAN took one of 3 such stacks, in which less space charge was frozen than in the lowest, tried 14 local disturbances on it (none of the last round lowered it by over 0.06 eV), and relaxed its atoms and period. It is one model, and a real interface has many structures. A barrier comes from a straight line through the oxide's inner potentials, extended towards the metal, though in a glass they can bend. ", "method": "XPS binding energies by ΔSCF in VASP 6.6.1, with plane waves to 420 eV and PAW potentials, in the meta-GGA r²SCAN, the meta-GGA LAK and the GGA PBEsol, each self-consistent. A binding energy is the total energy with one core electron taken from one atom, less the ground state's, with the atoms held. The valence electrons relax about the hole. The hole is spherical and has no spin, and the other core electrons are frozen, so there are no multiplets, spin–orbit splittings, satellites or widths. The structures were relaxed beforehand in our DFT code's r²SCAN. The runs have the one k-point (¼, ¼, 0), 0.2 eV of Gaussian smearing and no spin. The electron goes to the Fermi level, so the cell stays neutral. The hole's periodic images are removed by this study's own model of a Gaussian charge between grounded plates, with the oxide's calculated optical permittivity. The metal's electrons screen the hole, partly on its own atom, whose gain is counted in the bands within about 1 eV of the Fermi level. Holes are made only in the metal and within about 5.5 Å of it, since in so small a cell a further one and its images can pull the oxide's conduction band down to the Fermi level. The PAW files are Al_GW, N, O and Ti_sv. Where mixing didn't settle, a run went on by direct minimisation, and any error from FEXCP is that first try's.", "known_errors": "Against measurements, this study's HSE06 values (r²SCAN's at metals) were off on average by 0.32 eV (28.4%) in 55 shifts of atoms at interfaces or defects (with the right sign in 50 of the 51 of 0.3 eV or more), 0.33 eV (12.1%) in 16 shifts between layers (with the right sign in 16 of the 16 of 0.3 eV or more) and 0.42 eV (42% of a typical shift of 1 eV) in 38 lines counted from another element's or from a metal's Fermi level. Our marks are 25% with nine right signs in ten for each of the first two groups, and 0.5 eV for the third. By those, the first misses. Without GeO₂'s values, whose miss led us to change Ge's PAW file, the first group was 0.29 eV (26.6%) off, and the first misses. 49 more measured values have no calculated one. A measured peak's assignment to a bonding is itself often inferred, and some were measured on another shell, as Ga's and Ge's 3d. As a test of the frozen core, HSE06's shifts between gas molecules were set against all-electron ΔSCF in PySCF: Ti 2p was, in one shift, 0.29 eV (7%) too large. The oxide's binding energies include this model's interface dipole, and are probably too high: against 18 measurements, such stacks' barriers for electrons in our DFT code's HSE06 were 0.8 eV off on average (25%) with oxidised interfaces and 1.3 eV (42%) with stoichiometric ones, mostly too low. In r²SCAN, in two stacks on Ru, a 4 × 4 mesh of k-points lowered the metal's line by 0.12 to 0.13 eV, which can be most of a metal atom's shift, and six of the oxide's by up to 0.06 eV (6% of a shift of 1 eV). In four stacks, twice the area moved eight of the oxide's lines by −0.07 to +0.12 eV. It raised most those whose hole draws part of an electron into the oxide, as happens where the barrier is low. ", "conventions": "A shift is positive where the binding energy is higher, and counts from a layer's mean line in the clean stack: Ti 2p from that of the electrode. A mean line is that of the layer's regular inner atoms, with their mean initial state and the mean screening of up to three of them. In the oxide they are those 3 to 5.5 Å from the metal, which screens them more than it would a thick film, and so unevenly that this zero is uncertain by a few tenths of an eV. A shift's initial-state part is that of the core's Kohn–Sham level in the ground state, and its final-state part is the rest, which comes from how the hole is screened. Each binding energy is calculated as a difference from the same line in a gas, and put on an absolute scale by the measured Ti 2p₃/₂ at 465.4 eV in TiCl₄ (as given in Kahk, Faraday Discuss., 236, 364, 2022). A shift uses no measured value. Bader charges are our DFT code's, in r²SCAN, without the hole. Atoms keep their numbers in the clean stack. A depth counts from the plane that divides two layers, which an interface's own atoms can lie on either side of.", "mean_lines": [{"line": "Ti 2p", "layer": "electrode", "inner_atoms": 13, "of_which_a_hole_counts_in_the_mean": 1, "shift_eV": "the zero", "Ti 2p₃/₂ binding energy from the Fermi level, eV": {"r²SCAN": 455.18, "LAK": 455.05, "PBEsol": 455.61}, "standard_deviation_of_their_initial_state_shifts_in_PBEsol_eV": 0.02}], "atoms_with_a_hole": [{"atom": "Ti20", "place": "in the electrode's outer plane at interface 2", "bonds_angstrom": {"N8": 2.032, "N38": 2.103, "N16": 2.117, "N9": 2.139, "O279": 2.181, "N17": 2.186}, "bader_charge": 1.92, "Ti 2p shift, eV": {"r²SCAN": 0.2, "LAK": 0.21, "PBEsol": 0.15}, "parts_of_PBEsol's_shift_eV": {"initial_state": 0.23, "final_state": -0.08}, "Ti 2p₃/₂ binding energy from the Fermi level, eV": {"r²SCAN": 455.37, "LAK": 455.26, "PBEsol": 455.76}}, {"atom": "Ti6", "place": "in the electrode's outer plane at interface 2", "bonds_angstrom": {"N28": 1.999, "N1": 2.037, "N16": 2.082, "N3": 2.104, "N4": 2.109}, "bader_charge": 1.87, "Ti 2p shift, eV": {"r²SCAN": 0.03, "LAK": 0.03, "PBEsol": 0.0}, "parts_of_PBEsol's_shift_eV": {"initial_state": 0.04, "final_state": -0.04}, "Ti 2p₃/₂ binding energy from the Fermi level, eV": {"r²SCAN": 455.21, "LAK": 455.09, "PBEsol": 455.61}}, {"atom": "Ti77", "place": "4.2 Å into the electrode from the electrode's outer plane at interface 2", "bonds_angstrom": {"N47": 2.087, "N99": 2.106, "N59": 2.115, "N70": 2.116, "N75": 2.118, "N69": 2.121}, "bader_charge": 1.85, "Ti 2p shift, eV": {"r²SCAN": 0.0, "LAK": 0.0, "PBEsol": 0.0}, "parts_of_PBEsol's_shift_eV": {"initial_state": 0.0, "final_state": 0.0}, "Ti 2p₃/₂ binding energy from the Fermi level, eV": {"r²SCAN": 455.18, "LAK": 455.06, "PBEsol": 455.61}}], "agreement_of_the_functionals_on_those_shifts": {"margin": 0.1, "all methods": {"on_each_atom's_sign": {"agree": 1, "disagree": 0, "too_close_to_tell": 2}, "on_each_pair's_order": {"agree": 2, "disagree": 0, "too_close_to_tell": 1}}, "LAK against r²SCAN": {"on_each_atom's_sign": {"agree": 1, "disagree": 0, "too_close_to_tell": 2}, "on_each_pair's_order": {"agree": 2, "disagree": 0, "too_close_to_tell": 1}, "mean_difference": 0.00333, "mean_absolute_difference_as_percent_of_the_mean_size": null, "mean_absolute_difference_in_changes_between_atoms_as_percent_of_their_mean_size": 5.0}, "PBEsol against r²SCAN": {"on_each_atom's_sign": {"agree": 1, "disagree": 0, "too_close_to_tell": 2}, "on_each_pair's_order": {"agree": 2, "disagree": 0, "too_close_to_tell": 1}, "mean_difference": -0.0267, "mean_absolute_difference_as_percent_of_the_mean_size": null, "mean_absolute_difference_in_changes_between_atoms_as_percent_of_their_mean_size": 25.0}}, "PBEsol's initial-state shifts of all the Ti atoms, with no hole": [{"layer": "electrode", "bonded_to": "five N", "atoms": 1, "mean_eV": 0.04}, {"layer": "electrode", "bonded_to": "six N", "atoms": 39, "mean_eV": -0.09, "range_eV": [-0.24, 0.03]}, {"layer": "electrode", "bonded_to": "five N and one O", "atoms": 25, "mean_eV": 0.06, "range_eV": [-0.07, 0.25]}], "median minutes for one hole on 32 CPUs, with each functional starting from the last one's orbitals": {"PBEsol": 12.8, "r²SCAN": 6.5, "LAK": 6.9}, "run_times": ["single points of the ground state in VASP, in PBEsol, then r²SCAN, then LAK (300 atoms): 1,849 s on 32 vCPUs (Intel Xeon).", "single points with a core hole in VASP, in PBEsol, then r²SCAN, then LAK, 3 runs (300 atoms): 1,396 to 1,663 s each on 32 vCPUs (AMD EPYC)."]}